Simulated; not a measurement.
{"formula": "C8H10N8O4Zn2", "space_group": "C2/c", "property": "spin–orbit splittings at the band edges", "method": {"name": "r²SCAN with spin–orbit coupling", "program": "dft", "known_error": "In our tests on 11 semiconductors with no atom heavier than tellurium, r²SCAN's split-off energies were typically 5% under the measured ones (in Carrier and Wei, arXiv:cond-mat/0403409), while its gaps are usually too narrow, and its spin splittings have had only one test against measurement (Sakano et al., arXiv:1205.3005)."}, "notes": ["The bands, and so the gap, were made self-consistent with spin–orbit coupling, with no atom moved.", "The crystal has an inversion, which with time reversal keeps every level twofold, so no band's spins are split.", "The remaining notes are on the crystal's structure and ground state.", "The gap in r²SCAN+rVV10 is typically 20 to 30% too narrow, by our tests."], "values": {"r²SCAN_gap_without_the_coupling_eV": 4.5, "r²SCAN_gap_with_the_coupling_eV": 4.5, "valence_top_at": "Γ", "conduction_bottom_at": "Γ", "valence_spin_splitting_meV": 0, "valence_spin_splitting_coefficient_α_eV_Å": 0, "conduction_spin_splitting_meV": 0, "conduction_spin_splitting_coefficient_α_eV_Å": 0}, "structure": {"cell": {"a": 22.192, "b": 8.283, "c": 9.195, "beta": 111.67}, "sites": [["Zn", "8f", 0.1732, 0.2358, 0.0318], ["C", "8f", 0.007, 0.4166, 0.5365], ["C", "8f", 0.0525, 0.3243, 0.9703], ["C", "8f", 0.1509, 0.0341, 0.7409], ["C", "8f", 0.2496, 0.0019, 0.7657], ["O", "8f", 0.0469, 0.1819, 0.9214], ["O", "8f", 0.1075, 0.3948, 0.0275], ["N", "8f", 0.0869, 0.013, 0.696], ["N", "8f", 0.1861, 0.1413, 0.848], ["N", "8f", 0.1895, 0.055, 0.186], ["N", "8f", 0.2498, 0.3828, 0.1361], ["H", "8f", 0.033, 0.3421, 0.4808], ["H", "8f", 0.0395, 0.4237, 0.6594], ["H", "8f", 0.0611, 0.0879, 0.7379], ["H", "8f", 0.064, 0.0442, 0.0926], ["H", "8f", 0.207, 0.458, 0.7481]], "relaxed_in": "r²SCAN+rVV10", "starting_structure": "a measured one from the Crystallography Open Database"}, "ground_state": {"method": "r²SCAN+rVV10", "program": "dft", "energy_above_hull_meV_per_atom": 129, "magnetic_order": "none"}, "notes_on_the_results": {"notes": ["Without the coupling, neither edge is a threefold level that lies clear of the other bands, so no split-off energy is given."]}, "run_times": {"this_property": ["r²SCAN single point, 2 runs (64 atoms): 11 s (15 k-points) and 18 s (48 k-points) on 16 vCPUs (AMD EPYC).", "r²SCAN single point with band energies, 2 runs (64 atoms, 15 k-points): 14 s (bands at 13 k-points) and 27 s (bands at 58 k-points) on 16 vCPUs (AMD EPYC).", "r²SCAN+SOC single point with band energies (64 atoms, 15 k-points, with a search for the band edges over many further k-points): 58 s on 16 vCPUs (AMD EPYC).", "Together these used 34 vCPU-minutes."]}}